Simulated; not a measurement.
{"formula": "MoSeS", "space_group": "R3m", "property": "lattice thermal conductivity", "of": {"temperature_K": 600}, "method": {"name": "the phonons' Boltzmann equation with three-phonon, four-phonon and isotope scattering, and wave-like tunnelling between branches, on forces from r²SCAN+rVV10", "program": "The DFT code, phono3py 4.13 and FourPhonon 1.3, with our own scripts for the force constants", "known_error": "In our test of r²SCAN+rVV10 near 300 K on 14 crystals of layers or chains, and none of molecules, it was typically a factor of 1.4 from the measured value, and mostly too high."}, "notes": ["Se and S are ordered here on sites with like surroundings, over which a real sample may mix them at random. The conductivity is the ordered model's. Scattering by disorder is left out, so the disordered alloy's may be several times lower, above all where it mixes unlike masses.", "The conductivity is a mean over directions, for the perfect lattice as it is at 0 K, whether or not that survives to this temperature.", "The force constants were fitted to the forces in 128 randomly displaced supercells, with Born charges found by perturbation theory with r²SCAN.", "Across weak bonds the value is the least sure: in three layered crystals, other random supercells moved it by 11 to 24%, and the ratio of the best direction to the worst by up to 37%.", "The strongest bonds set the cubic forces' share, which says little of a loosely held atom.", "The carriers' medians are weighted by the heat that each mode carries, and that of the free path needn't be the product of the other two. These medians follow whichever modes still carry the heat, so more scattering can raise them.", "The carriers' speed along a direction is only its part that way, and the figures that name no direction are of the mean.", "Branches are counted from the lowest at each wavevector.", "The phonons' mesh has 4,761 wavevectors, and a listed mode's share of the heat is that of all its equivalent wavevectors together. The modes nearest Γ also stand for the longer waves that the mesh misses, so their shares, and those of the lowest frequencies, depend on the mesh.", "The grains' walls are taken to scatter every phonon. The values by axis within one grain have the bulk crystal's tunnelling.", "Wavevectors q are in the reciprocal axes of the conventional cell."], "caution": "The crystal's structure or ground state is in some doubt; see the notes after the results.", "structure": {"cell": {"a": 3.241, "c": 19.07}, "sites": [["Mo", "3a", 0, 0, 0], ["Se", "3a", 0, 0, 0.2447], ["S", "3a", 0, 0, 0.4131]], "relaxed_in": "r²SCAN+rVV10", "starting_structure": "a calculated one from the Open Quantum Materials Database"}, "values": {"conductivity_W_per_m_K": 23, "conductivity_by_axis_W_per_m_K": {"a": 33, "b": 33, "c": 1.5}, "isotopically_pure_conductivity_W_per_m_K": 24, "conductivity_in_100_nm_grains_W_per_m_K": 13, "conductivity_by_axis_within_one_100_nm_grain_W_per_m_K": {"a": 19, "b": 19, "c": 0.69}, "frequency_below_which_heat_is_carried_in_100_nm_grains_cm-1": {"50%": 98, "90%": 156}, "percent_of_heat_by_the_lowest_three_branches_in_100_nm_grains": 95, "lattice_thermal_diffusivity_mm2_per_s": 11, "isochoric_heat_capacity_MJ_per_m3_K": 2.08, "heat_carriers": {"median_free_path_nm": 65, "median_speed_km_per_s": 3.2, "median_lifetime_ps": 14, "percent_of_heat_capacity_that_carries_half_the_heat": 3.7}, "heat_carriers_along_the_best_direction": {"median_speed_km_per_s": 2.8, "median_lifetime_ps": 14, "percent_of_heat_capacity_that_carries_half_the_heat": 2.4}, "heat_carriers_along_the_worst_direction": {"median_speed_km_per_s": 1.5, "median_lifetime_ps": 51, "percent_of_heat_capacity_that_carries_half_the_heat": 0.1}, "frequency_below_which_heat_is_carried_cm-1": {"50%": 84, "90%": 146}, "percent_of_heat_by_frequency_cm-1": {"0 to 20": 4, "20 to 40": 14, "40 to 60": 13, "60 to 80": 14, "80 to 100": 19, "100 to 120": 14, "120 to 140": 10, "140 to 160": 6, "160 to 180": 3, "over 180": 3}, "percent_of_heat_by_branch": {"1": 29, "2": 28, "3": 39, "4": 1, "5": 1, "6": 0, "7 to 9": 1}, "modes_that_carry_the_most_heat": [{"branch": 3, "at": "q = (1/23, 0, 0)", "equivalent_wavevectors": 6, "frequency_cm-1": 31, "speed_km_per_s": 5.9, "lifetime_ps": 100, "percent_of_heat": 2.9}, {"branch": 3, "at": "q = (0, 1/23, 1/3)", "equivalent_wavevectors": 6, "frequency_cm-1": 32, "speed_km_per_s": 5.5, "lifetime_ps": 93, "percent_of_heat": 2.3}, {"branch": 3, "at": "q = (1/23, 1/23, 1/3)", "equivalent_wavevectors": 12, "frequency_cm-1": 53, "speed_km_per_s": 5.5, "lifetime_ps": 44, "percent_of_heat": 1.7}, {"branch": 3, "at": "q = (1/23, 0, 1/3)", "equivalent_wavevectors": 6, "frequency_cm-1": 33, "speed_km_per_s": 5.5, "lifetime_ps": 58, "percent_of_heat": 1.5}, {"branch": 2, "at": "q = (1/23, 0, 0)", "equivalent_wavevectors": 6, "frequency_cm-1": 18, "speed_km_per_s": 3.5, "lifetime_ps": 110, "percent_of_heat": 1.2}, {"branch": 3, "at": "q = (1/23, 1/23, 0)", "equivalent_wavevectors": 6, "frequency_cm-1": 52, "speed_km_per_s": 5.6, "lifetime_ps": 49, "percent_of_heat": 1.1}, {"branch": 3, "at": "q = (1/23, 1/23, 2/3)", "equivalent_wavevectors": 12, "frequency_cm-1": 55, "speed_km_per_s": 5.2, "lifetime_ps": 32, "percent_of_heat": 1.0}, {"branch": 2, "at": "q = (1/23, 0, 1/3)", "equivalent_wavevectors": 6, "frequency_cm-1": 20, "speed_km_per_s": 3.2, "lifetime_ps": 98, "percent_of_heat": 0.8}], "heat_capacity_weighted_anharmonic_linewidth_percent_of_frequency": 0.56, "cubic_forces_at_classical_thermal_displacements_percent_of_harmonic": 17, "four_phonon_percent_of_heat_carrying_phonons_scattering": 4, "tunnelling_percent_of_conductivity": 0}, "ground_state": {"method": "r²SCAN+rVV10", "program": "dft", "energy_above_hull_meV_per_atom": 7, "magnetic_order": "none"}, "notes_on_the_results": {"notes": ["The conductivity would be 5% higher without four-phonon scattering, and 22% lower in the relaxation-time approximation.", "Our own correction for the longest sound waves, which phono3py's mesh samples poorly, gives 5% of the conductivity.", "By the fitted force constants, the lowest optical mode at Γ is 208 cm⁻¹, moving the atoms mostly perpendicular to c, with 58% of its kinetic energy on Se, 27% on S and 15% on Mo; and the lowest mode of the waves that double the cell, at q = (0, 0, 3/2), is 27 cm⁻¹, moving the atoms mostly perpendicular to c, with 47% of its kinetic energy on Mo, 38% on Se and 15% on S. Under 40 cm⁻¹ the fit can be off by tens of cm⁻¹, and can hide a weak instability.", "A separate calculation of its harmonic spectrum, by frozen waves, found no imaginary mode at its own wavevectors.", "The remaining notes are on the crystal's structure and ground state.", "At its size, the gap in r²SCAN+rVV10 is typically 20 to 40% too narrow, by our tests, and can be under half the real one."]}, "run_times": {"this_property": ["Drawing of randomly displaced supercells: 2 s on 4 vCPUs (AMD EPYC).", "r²SCAN+rVV10 single point, 46 runs: from 7 s (24 atoms, 18 k-points) to 20 s (30 atoms, 32 k-points) on 16 vCPUs (AMD EPYC), summing to 8.5 min.", "r²SCAN+rVV10 single point, 86 runs: from 10 s (21 atoms, 12 k-points) to 24 s (30 atoms, 10 k-points) on 4 vCPUs (AMD EPYC), summing to 23 min.", "r²SCAN DFPT permittivity and Born charges with their ground state (3 atoms, 338 k-points, further k-points of its own for the field's response): 16 s on 4 vCPUs (AMD EPYC).", "phono3py and FourPhonon, phonon Boltzmann transport with three-phonon scattering and randomly sampled four-phonon processes, after a fit of force constants to given forces (3 atoms, 4,761 three-phonon q-points): 3.9 min on 16 vCPUs (AMD EPYC).", "Together these used 4.9 vCPU-hours."]}}